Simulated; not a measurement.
{"formula": "Sc5Ga", "space_group": "Cm", "property": "relaxed structure and formation energy", "method": {"name": "r²SCAN", "program": "dft", "known_error": "On alloys and other crystals with few anions or none in our tests, it missed measured formation enthalpies by 0.05 eV per atom and volumes by 1.5% on average. Its competing phases and elements may have used any of our builds. Put on one zero, their energies agreed within 0.13 meV per atom in nine of ten, but about one magnetic run in fifty ended in another state."}, "notes": ["A learned potential took the relaxation's first steps, and DFT finished it. No distortion of lower symmetry was looked for, except any that an order of spins or orbitals brings, so the crystal may be unstable against one.", "The hull is built from a list of measured and predicted phases of these elements, in the same method. Most of those were relaxed by a learned potential and then loosely by DFT, which in a few left the potential's cell as it was.", "In our tests the cohesive energies of 22 transition metals missed by 0.4 eV per atom on average, and a compound carries its elements' errors in proportion.", "The states at the Fermi level are averaged over about 0.1 eV.", "A label such as Sc1 counts that element's sites, in the structure's order.", "The formation energy is relative to hcp Sc (ferromagnetic in r²SCAN, unlike the real metal; the moments lower that metal by about 40 meV per Sc atom) and α-Ga.", "r²SCAN can give a metal moments that are too large, or that the real one lacks, and can choose the wrong order."], "structure": {"cell": {"a": 11.614, "b": 3.302, "c": 8.387, "beta": 121.24}, "sites": [["Sc", "2a", 0, 0, 0], ["Sc", "2a", 0.0312, 0, 0.3784], ["Sc", "2a", 0.2655, 0, 0.977], ["Sc", "2a", 0.4674, 0, 0.6661], ["Sc", "2a", 0.7443, 0, 0.3072], ["Ga", "2a", 0.7459, 0, 0.6638]], "relaxed_in": "r²SCAN", "before_relaxation": {"source": "a calculated one from the Alexandria database", "space_group": "Cm", "cell": {"a": 11.596, "b": 3.281, "c": 8.408, "beta": 121.04}, "sites": [["Sc", "2a", 0, 0, 0], ["Sc", "2a", 0.0306, 0, 0.3766], ["Sc", "2a", 0.2659, 0, 0.9859], ["Sc", "2a", 0.4722, 0, 0.6655], ["Sc", "2a", 0.7446, 0, 0.3102], ["Ga", "2a", 0.7481, 0, 0.6677]]}}, "values": {"formation_energy_eV_per_atom": -0.186, "energy_above_hull_meV_per_atom": 86, "cohesive_energy_eV_per_atom": 4.02, "band_gap_eV": 0.0, "states_at_fermi_level_per_eV_per_atom": 0.58, "unenhanced_sommerfeld_coefficient_mJ_per_K2_per_mol_of_atoms": 1.37, "density_g_per_cm3": 3.56, "volume_Å3_per_atom": 22.92, "magnetic_order": "antiferromagnetic", "kind_of_order_is_decided_in_this_method": true, "net_moment_μB_per_formula_unit": 0.0, "dimensions_of_bonding": 3, "is_polar": true, "nearest_neighbours_Å": {"Sc–Ga": 2.83}, "neighbours": {"Sc1": "1 Ga at 2.83 Å and 10 Sc at 3.00 to 3.30 Å", "Sc2": "2 Ga at 2.91 Å and 10 Sc at 3.00 to 3.58 Å [anticuboctahedron]", "Sc3": "2 Ga at 3.01 Å and 11 Sc at 3.10 to 3.58 Å", "Sc4": "3 Ga (2 at 3.05 and 1 at 3.24 Å) and 10 Sc at 3.10 to 3.49 Å", "Sc5": "1 Ga at 2.98 Å and 11 Sc at 3.07 to 3.34 Å [anticuboctahedron]", "Ga": "9 Sc at 2.83 to 3.24 Å and 2 Ga at 3.30 Å"}, "lowest_mixture_of_other_formulas": [{"formula": "Sc2Ga", "space_group": "P6_3/mmc", "share_of_atoms": 0.5, "formation_energy_eV_per_atom": -0.543, "structure_is_by_analogy": true}, {"formula": "Sc", "share_of_atoms": 0.5}], "energy_above_that_mixture_meV_per_atom": 86}, "notes_on_the_results": {"notes": ["Another structure of this formula, one from Alexandria in space group Cmmm, lies 5 meV per atom below the crystal. That structure has a formation energy of −0.191 eV per atom and 22.5 Å³ per atom, and is listed with 6 atoms in its primitive cell. On its own mesh of k-points, that structure's gap is zero in r²SCAN."]}, "run_times": {"relaxation_and_ground_state": ["The learned potential PET-MAD, first guess at the structure, which DFT may not use (6 atoms): 12 s on 4 vCPUs (AMD EPYC).", "r²SCAN single point, 2 runs (6 atoms): 17 s (81 k-points, spin-polarised) and 18 s (375 k-points, light settings) on 4 vCPUs.", "r²SCAN single point, 14 runs (spin-polarised): from 14 s (6 atoms, 375 k-points, light settings) to 1.7 min (6 atoms, 735 k-points) on 16 vCPUs, summing to 12 min.", "r²SCAN relaxation, 2 runs (spin-polarised): 49 s (12 atoms, 140 k-points, 5 steps) and 79 s (6 atoms, 288 k-points, 7 steps) on 16 vCPUs (Intel Xeon).", "r²SCAN single point, 3 runs (12 atoms, 200 k-points, spin-polarised, light settings): 2.8 to 7.5 min each on 16 vCPUs, summing to 18 min.", "r²SCAN single point with band energies (12 atoms, 378 k-points, bands at 253 k-points, spin-polarised): 2.8 min on 16 vCPUs (Intel Xeon).", "Together these used 9.2 vCPU-hours."]}}